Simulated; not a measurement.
{"formula": "Y2Zr2O7", "space_group": "Fd-3m", "property": "Seebeck coefficient against doping and temperature", "of": {"carriers": "holes"}, "method": {"name": "Boltzmann equation at a constant relaxation time, on HSE06's bands with spin–orbit coupling, as our own script fitted them to its levels and r²SCAN's", "program": "The DFT code and BoltzTraP2 26.3.1", "known_error": "In our only tests with gaps over 1 eV in r²SCAN, on three oxides and TiCoSb, whose gaps reach 2.2 eV, it fell short of all 14 measured coefficients, typically by a third."}, "notes": ["BoltzTraP2 interpolated the bands from 67 k-points that symmetry leaves distinct, and misses further points near the edges by about 3 meV.", "Each mass is that of one parabolic band with as many holes and the same conductivity or Seebeck coefficient.", "While one sign of carrier conducts, the coefficient depends on how the relaxation time changes with energy, and not on its length. The second set of values has scattering in proportion to the density of states, which in doped crystals missed measurements by more, nearly always falling short, and sometimes had the wrong sign.", "Doping only moves the Fermi level in the static crystal's bands, which is crude at 10²¹ per cm³. Phonon drag and polarons are left out, and whether the crystal can be so doped or so heated isn't calculated.", "The remaining notes are on the crystal's structure and ground state.", "The gap in r²SCAN is typically 20 to 30% too narrow, by our tests."], "caution": "Some of these results are doubtful; see the notes after them.", "structure": {"origin_choice": 2, "cell": {"a": 10.493}, "sites": [["Y", "16c", 0, 0, 0], ["Zr", "16d", 0.5, 0.5, 0.5], ["O", "8a", 0.125, 0.125, 0.125], ["O", "48f", 0.4099, 0.125, 0.125]], "relaxed_in": "r²SCAN", "starting_structure": "a calculated one from the Materials Project"}, "values": {"net_doping_per_cm3": [1e+18, 1e+19, 1e+20, 1e+21], "seebeck_coefficient_microvolt_per_K": {"300 K": [724, 526, 330, 154], "600 K": [799, 601, 403, 206], "900 K": [828, 630, 431, 232]}, "seebeck_coefficient_with_scattering_by_density_of_states_microvolt_per_K": {"300 K": [648, 450, 257, 101], "600 K": [754, 556, 359, 173], "900 K": [799, 601, 403, 208]}, "conductivity_over_relaxation_time_1e18_per_ohm_m_s": {"300 K": [0.019, 0.19, 1.9, 17], "600 K": [0.015, 0.15, 1.5, 14], "900 K": [0.012, 0.12, 1.2, 12]}, "fermi_level_below_the_valence_band_top_eV": {"300 K": [-0.15, -0.09, -0.03, 0.05], "600 K": [-0.36, -0.24, -0.12, 0.01], "900 K": [-0.6, -0.42, -0.24, -0.05]}, "conductivity_mass_in_electron_masses": {"300 K": [1.5, 1.5, 1.5, 1.6], "600 K": [1.9, 1.9, 1.9, 2.0], "900 K": [2.3, 2.3, 2.3, 2.5]}, "seebeck_mass_in_electron_masses": {"300 K": [6.0, 6.0, 6.0, 6.4], "600 K": [5.3, 5.3, 5.3, 5.1], "900 K": [4.5, 4.5, 4.4, 4.2]}, "highest_power_factor_over_relaxation_time_1e10_W_per_m_K2_s": {"300 K": 41, "600 K": 61, "900 K": 62}, "doping_at_that_power_factor_per_cm3": {"300 K": 1e+21, "600 K": 1e+21, "900 K": 1e+21}, "seebeck_coefficient_at_that_power_factor_microvolt_per_K": {"300 K": 154, "600 K": 206, "900 K": 232}, "gap_of_these_bands_eV": 4.41}, "ground_state": {"method": "r²SCAN", "program": "dft", "energy_above_hull_meV_per_atom": 55, "magnetic_order": "none"}, "notes_on_the_results": {"notes": ["The bands are r²SCAN's, corrected by a fit to HSE06's own levels at 33 k-points. Near the edges the fit misses a point that is left out of it by about 2 meV, on average.", "The bands have a gap of 4.41 eV, against a gap of 3.40 eV in r²SCAN with spin–orbit coupling.", "Within 0.3 eV of their top, the valence bands have maxima at X (3 valleys, shared by 2 bands), at Γ (one valley, shared by 2 bands, 0.02 eV lower), at Γ (one valley, 0.10 eV lower), at a point near k = (0.67, 0.5, 0.08) (11 valleys, 0.24 eV lower) and further off at other points. Here k is in the reciprocal axes of the conventional cell. Valleys with a barrier of under 15 meV between them count as one.", "The highest power factor is sought among the dopings of 10¹⁷ to 10²¹ per cm³ that give the coefficient the carriers' own sign, and leave the Fermi level within 0.5 eV of the gap. At 300, 600 and 900 K it is still rising at one of those limits.", "The remaining notes are on the crystal's structure and ground state.", "Learned potentials relaxed some other structures of this formula and put them higher, and DFT didn't calculate them, so one may still be lower."]}, "run_times": {"this_property": ["r²SCAN+SOC single point with band energies, 5 runs (22 atoms, 3×3×3 k-mesh): from 7 s (bands at 3 k-points) to 34 s (bands at 56 k-points) on 16 vCPUs (AMD EPYC), summing to 82 s.", "Gaussian-process model of a hybrid's correction to the bands, 3 runs: 1 to 2 s each on 4 vCPUs (AMD EPYC), summing to 4 s.", "HSE06+SOC single point with band energies, 3 runs (22 atoms, 16 k-points, light settings): from 59 s (bands at 9 k-points) to 70 s (bands at 12 k-points) on 32 vCPUs (AMD EPYC), summing to 3.2 min.", "BoltzTraP2, band interpolation and Boltzmann transport (22 atoms, 16 bands, 67 irreducible k-points): 4 s on 4 vCPUs (AMD EPYC).", "BoltzTraP2, band interpolation and search for valleys (22 atoms, 16 bands, 67 irreducible k-points): 2 s on 4 vCPUs (AMD EPYC).", "Together these used 2.1 vCPU-hours."]}}